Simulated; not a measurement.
{"material": "amorphous Si₅₆B₂₃P₁₆Ge₅ oxide", "family": "silicate glasses and oxynitrides", "design": {"base": "Si", "second": "B", "second_percent": 23, "third": "P", "third_percent": 16, "fourth": "Ge", "fourth_percent": 5, "nitrogen": 0}, "nominal_atomic_percent": {"B": 7.76, "Ge": 1.69, "O": 66.27, "P": 5.4, "Si": 18.89}, "method": "One cell of this glass, which learned potentials quenched from the melt and DFT then relaxed. One cell's values scatter about the glass's. Springs kept the hot anions from pairing. So fast a quench leaves more disorder than a real glass has, and the composition may really crystallise or unmix. VASP then calculated the cells in r²SCAN+rVV10 at one k-point, without spin. A cell counts as relaxed if no force is over 0.15 eV/Å. A learned potential proposes how the ions follow a strain or a field, and directions in which it slides are pinned. That can leave one cell's modulus a fifth too high. The moduli are Voigt's averages, an upper bound. Neighbours are counted within 1.32 times the cation's usual distance to its three nearest anions, and their means are over the cations. The mean bond length averages each kind of bond's median. The formation energy is from the elements' crystals and molecules, whose runs had their own cutoff and k-meshes, with no correction. The electrons' responses are plain r²SCAN's. The spectrum is of independent electrons on a finer mesh, with the empty bands raised by HSE06's shift. Tauc's line is fitted where α is 30,000 to 200,000 per cm, and no gap is given where it ends well below the cells' lowest transitions. The index is at 633 nm, from ε∞ in a finite field, with that spectrum's dispersion.", "check_against_measurements": {"summary": "Against measurements on dense films and bulk glasses of oxides and oxynitrides, this method's mean error, and its root-mean-square error in a change, were: density 1% low and 5% (45 cases); Young's modulus 18% low and 21% (29 cases); index 1% high and 3% (34 cases); dielectric constant κ 3% low and 37% (76 cases); Tauc gap 13% low and 23% (31 cases, and 1 with no value). Over amorphous materials of all sorts, they were 1% high and 2% for 50 bond lengths, and 1% high and 13% for 53 coordination numbers. No formation energy or thermal conductivity was compared.", "properties": {"density": {"bar": "met", "least_change_taken_as_resolved": "12%"}, "Young's modulus": {"bar": "missed, with an error in a change of 21% (23% among films), against a bar of 11% and 64% for predicting no change", "least_change_taken_as_resolved": "26%"}, "refractive index": {"bar": "missed, with an error in a change of 4.1% among films, against a bar of 3.5% and 19% for predicting no change", "least_change_taken_as_resolved": "7%"}, "dielectric constant κ": {"bar": "missed, with an error in a change of 37% (45% among films), against a bar of 15% and 90% for predicting no change", "least_change_taken_as_resolved": "45%"}, "Tauc gap": {"bar": "missed, with an error in a change of 23%, against a bar of 9% and 39% for predicting no change", "least_change_taken_as_resolved": "26%"}, "mean bond length": {"bar": "missed, with an error in a change of 2.7% among films, against a bar of 2% and 22% for predicting no change", "least_change_taken_as_resolved": "4%"}, "mean coordination number": {"bar": "missed, with an error in a change of 13% (15% among films), against a bar of 10% and 69% for predicting no change", "least_change_taken_as_resolved": "17%"}}}, "atoms_in_the_cell": {"B": 7, "Ge": 2, "O": 65, "P": 5, "Si": 19}, "density_g_per_cm3": 2.209, "youngs_modulus_gpa": 47.534, "mean_coordination": 3.788, "mean_bond_length_angstrom": 1.576, "formation_energy_ev_per_atom": -2.678, "static_dielectric_constant": 3.837, "refractive_index": 1.461, "tauc_gap_ev": 6.556, "bulk_modulus_gpa": 23.263, "shear_modulus_gpa": 20.499, "electronic_dielectric_constant": 2.111, "hse06_gap_between_levels_at_gamma_ev": 6.475, "failures": [], "structure_from_the_learned_potential": {"cubic_cell_side_angstrom": 11.383, "positions_angstrom": {"B": [[9.08, 4.8, 8.051], [2.841, 3.774, 3.069], [2.604, 4.902, 5.384], [3.297, 0.964, 10.61], [8.129, 4.218, 3.664], [5.121, 9.318, 5.3], [0.594, 6.395, 5.573]], "Ge": [[0.98, 10.079, 5.414], [4.464, 2.545, 1.371]], "O": [[3.004, 7.554, 2.551], [11.037, 6.613, 6.521], [11.368, 9.63, 9.016], [8.735, 5.989, 7.544], [9.288, 8.664, 10.244], [9.978, 8.347, 3.17], [5.954, 9.442, 6.177], [5.153, 6.734, 3.611], [1.19, 3.928, 10.902], [10.673, 10.416, 5.729], [8.799, 7.367, 5.334], [8.947, 4.078, 0.407], [9.887, 3.96, 7.314], [4.892, 6.609, 0.177], [10.122, 2.526, 2.161], [0.019, 2.822, 8.928], [4.596, 1.025, 9.92], [6.563, 4.777, 10.787], [9.664, 0.747, 4.084], [2.389, 4.543, 4.065], [1.71, 5.723, 5.978], [8.118, 0.804, 2.004], [2.034, 3.742, 1.878], [7.517, 7.568, 3.144], [8.855, 10.729, 8.779], [8.384, 0.279, 6.351], [4.234, 9.062, 4.357], [2.643, 9.065, 9.035], [7.12, 7.665, 9.25], [1.01, 9.32, 3.851], [2.017, 5.942, 0.658], [4.839, 9.356, 10.685], [1.345, 8.984, 6.749], [8.375, 9.847, 4.468], [0.585, 7.74, 1.783], [1.658, 11.28, 7.916], [3.957, 3.03, 3.011], [3.624, 4.412, 6.145], [9.513, 8.489, 7.584], [3.375, 1.524, 0.604], [4.798, 2.79, 7.932], [6.689, 0.918, 8.292], [2.493, 8.503, 0.121], [4.216, 0.321, 7.342], [2.508, 2.166, 6.737], [9.152, 4.828, 2.947], [6.375, 10.934, 0.783], [6.504, 5.442, 1.752], [4.56, 4.176, 0.653], [5.211, 8.877, 1.92], [8.066, 2.862, 3.759], [7.243, 8.565, 0.26], [2.291, 1.749, 9.873], [2.438, 4.007, 8.545], [0.449, 6.785, 4.271], [11.024, 1.839, 6.572], [11.262, 4.859, 1.398], [9.179, 1.837, 8.355], [2.788, 11.017, 10.771], [2.238, 11.296, 5.409], [5.932, 0.172, 3.227], [6.116, 1.969, 1.402], [8.668, 4.425, 9.286], [7.159, 5.034, 4.169], [8.527, 6.522, 11.065]], "P": [[7.948, 7.864, 10.43], [1.303, 4.616, 0.861], [5.565, 5.347, 0.477], [6.56, 0.556, 1.967], [10.434, 2.523, 7.715]], "Si": [[5.857, 9.388, 0.535], [9.523, 7.138, 6.738], [2.073, 7.503, 1.246], [2.678, 0.569, 6.849], [8.997, 1.721, 3.034], [9.777, 9.413, 8.866], [3.398, 3.37, 7.368], [8.637, 8.314, 4.049], [8.176, 4.975, 10.698], [8.214, 0.558, 7.925], [0.156, 8.05, 3.304], [6.621, 6.227, 3.205], [9.272, 11.006, 5.183], [1.537, 3.058, 9.507], [3.231, 9.529, 10.484], [5.091, 1.227, 8.408], [1.404, 9.708, 8.224], [9.865, 4.058, 1.712], [4.423, 8.081, 3.062]]}}, "structure_relaxed_by_dft": {"cubic_cell_side_angstrom": 11.357, "positions_angstrom": {"B": [[9.071, 4.79, 8.021], [2.851, 3.77, 3.061], [2.605, 4.905, 5.37], [3.287, 0.949, 10.594], [8.117, 4.206, 3.676], [5.118, 9.325, 5.306], [0.59, 6.401, 5.554]], "Ge": [[0.968, 10.059, 5.385], [4.458, 2.533, 1.364]], "O": [[2.983, 7.556, 2.549], [11.001, 6.623, 6.5], [11.357, 9.575, 8.989], [8.7, 5.962, 7.493], [9.277, 8.641, 10.232], [9.938, 8.331, 3.136], [5.945, 9.493, 6.18], [5.122, 6.706, 3.604], [1.186, 3.913, 10.885], [10.629, 10.347, 5.73], [8.758, 7.367, 5.308], [8.922, 4.067, 0.423], [9.882, 3.943, 7.29], [4.883, 6.595, 0.183], [10.109, 2.514, 2.16], [0.017, 2.804, 8.913], [4.594, 1.009, 9.917], [6.548, 4.773, 10.752], [9.674, 0.736, 4.086], [2.397, 4.551, 4.048], [1.708, 5.728, 5.961], [8.094, 0.791, 2.03], [2.041, 3.725, 1.869], [7.479, 7.543, 3.117], [8.851, 10.711, 8.768], [8.362, 0.278, 6.34], [4.23, 9.038, 4.373], [2.663, 9.034, 8.985], [7.117, 7.647, 9.246], [0.992, 9.321, 3.812], [2.024, 5.919, 0.666], [4.842, 9.332, 10.659], [1.355, 8.953, 6.707], [8.332, 9.838, 4.432], [0.573, 7.726, 1.751], [1.641, 11.249, 7.89], [3.971, 3.027, 3.005], [3.626, 4.408, 6.13], [9.464, 8.467, 7.574], [3.361, 1.496, 0.623], [4.783, 2.784, 7.935], [6.674, 0.91, 8.286], [2.496, 8.464, 0.096], [4.192, 0.32, 7.336], [2.491, 2.176, 6.731], [9.141, 4.822, 2.957], [6.371, 10.911, 0.787], [6.469, 5.399, 1.749], [4.539, 4.159, 0.624], [5.199, 8.859, 1.928], [8.069, 2.847, 3.778], [7.239, 8.549, 0.274], [2.292, 1.742, 9.853], [2.426, 4.012, 8.533], [0.44, 6.791, 4.251], [11.004, 1.808, 6.57], [11.247, 4.843, 1.4], [9.154, 1.844, 8.335], [2.774, 10.974, 10.741], [2.224, 11.281, 5.387], [5.872, 0.207, 3.204], [6.124, 1.976, 1.369], [8.685, 4.432, 9.272], [7.136, 5.018, 4.17], [8.511, 6.51, 11.062]], "P": [[7.941, 7.847, 10.424], [1.308, 4.598, 0.863], [5.544, 5.326, 0.467], [6.541, 0.568, 1.959], [10.417, 2.511, 7.699]], "Si": [[5.848, 9.367, 0.544], [9.482, 7.128, 6.708], [2.068, 7.484, 1.234], [2.662, 0.578, 6.83], [8.994, 1.709, 3.042], [9.761, 9.387, 8.848], [3.392, 3.378, 7.359], [8.597, 8.303, 4.014], [8.163, 4.963, 10.679], [8.196, 0.558, 7.913], [0.143, 8.044, 3.272], [6.59, 6.197, 3.196], [9.245, 10.971, 5.172], [1.534, 3.05, 9.49], [3.235, 9.491, 10.441], [5.076, 1.219, 8.4], [1.412, 9.671, 8.185], [9.849, 4.048, 1.723], [4.406, 8.066, 3.07]]}}, "run_times": ["melt and quench on the learned potential PET-MAD-S 1.6 (with VASP's single points, to correct its pressure), 6 runs (98 to 104 atoms): 10,829 to 18,077 s each on 4 vCPUs (AMD EPYC).", "r²SCAN+rVV10 relaxation in VASP, 6 runs (98 to 104 atoms): 428 to 3,173 s each on 16 vCPUs (AMD EPYC, Intel Xeon).", "r²SCAN response to a field in VASP, 4 runs (98 to 103 atoms): 1,291 to 1,854 s each on 16 vCPUs (AMD EPYC, Intel Xeon).", "r²SCAN response to a field in VASP (again, by damped steps, as the Born charges had missed their sum rule), 3 runs (98 to 103 atoms): 1,855 to 3,766 s each on 16 vCPUs (AMD EPYC, Intel Xeon).", "r²SCAN+rVV10 force constants in VASP, 4 runs (98 to 103 atoms): 1,268 to 1,787 s each on 16 vCPUs (AMD EPYC, Intel Xeon).", "r²SCAN+rVV10 elastic constants in VASP, 6 runs (98 to 104 atoms): 1,467 to 2,840 s each on 16 vCPUs (AMD EPYC, Intel Xeon).", "HSE06 levels in VASP, 4 runs (98 to 103 atoms): 116 to 231 s each on 16 vCPUs (AMD EPYC, Intel Xeon).", "r²SCAN optical spectrum in VASP, 4 runs (98 to 103 atoms): 625 to 752 s each on 16 vCPUs (AMD EPYC, Intel Xeon)."]}